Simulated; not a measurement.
{"formula": "BaV6O11", "space_group": "P6_3/mmc", "property": "the elastic constants, and the bulk, shear and Young's moduli, in a hybrid", "method": {"name": "small strains in a hybrid, starting from the crystal as relaxed in HSEsol", "program": "dft", "run_in": "HSEsol", "as_run": ["There are no elastic constants in HSEsol. No k-mesh that a hybrid can take was found to suit all the strained cells."], "in_general": "The crystal is strained slightly along each independent direction, in the hybrid that relaxed it and its own magnetic order. Each cell's atoms are relaxed on a coarse k-mesh, and r²SCAN's change of stress on a fine one corrects for that, except in a magnetic or correlated insulator, or where a strain nearly closes r²SCAN's gap. The moduli are Hill's means at 0 K. The DFT code relaxes the crystal and each strained cell's atoms, and gives the stresses. Our own scripts combine them and fit the constants."}, "values": {"bulk_modulus_in_GPa": null, "shear_modulus_in_GPa": null, "Young's_modulus_in_GPa": null}, "structure": {"cell": {"a": 5.776, "c": 13.159}, "sites": [["Ba", "2c", "1/3", "2/3", 0.25], ["V", "2d", "1/3", "2/3", 0.75], ["V", "4e", 0, 0, 0.1473], ["V", "6g", 0.5, 0, 0], ["O", "4f", "1/3", "2/3", 0.5842], ["O", "6h", 0.8514, 0.7028, 0.25], ["O", "12k", 0.1745, 0.349, 0.0769]], "relaxed_in": "HSEsol", "starting_structure": "a calculated one from the Materials Project"}, "notes_on_the_results": {"notes": ["There are no elastic constants in HSEsol. No k-mesh that a hybrid can take was found to suit all the strained cells."]}}